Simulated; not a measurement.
{"fragment": "Cu(P(CH3)3)Cp", "formula": "CuPC8H14", "abbreviations": {"Cp": "cyclopentadienyl, C5H5"}, "face": "η₂-CuAl(001)", "about": "Part of a network of reactions for the thermal atomic layer deposition of CuAl on itself. The slab was cut from the crystal at rev-vdW-DF2's lattice (a = 12.064, b = 4.085, c = 6.914 Å), and is 11.3 Å thick, with its lowest 70% of atoms held and Al and Cu outermost. That cell is monoclinic, with β = 124.9°. In rev-vdW-DF2 it had the lowest surface energy of 43 endings of 6 low-index faces that aren't polar, each in its smallest cell, at chemical potentials midway between those of the film's equilibria with its two neighbouring solids. In rev-vdW-DF2's tests of this slab with Cl, CO and an adatom, a finer k-mesh than the energies' moved an energy of adsorption by up to 0.02 eV (1.6%), a wider cell (where the site was the same) by 0.01 eV (1.1%), and more held layers by 0.05 eV (3.6%), where the percentages are of those energies' mean size. The film is taken to be this form of the crystal, though it may grow in another, or be amorphous.", "method": "Plane-wave PAW DFT. rev-vdW-DF2 made the structures and vibrations, from starts that learned potentials proposed, and r²SCAN+rVV10, optB88-vdW and RPBE are single points on those structures. optB88-vdW is close kin to rev-vdW-DF2, so their agreement shows little, and RPBE has no dispersion, so it binds large fragments too weakly. A star marks what is adsorbed. Each fragment is alone in its cell on a clean face, where a film that grows is crowded and rough. Energies are electronic, with no zero-point energy unless they say so. The slab is Al72Cu66, with its lowest 96 atoms held, in a cell of 1.48 nm² by 30 Å, with a dipole correction. Its k-mesh is 2×2 shifted for structures and 3×3 shifted for energies, which are extrapolated from a Gaussian smearing of 0.2 eV. Each energy had a search for lower electronic states. rev-vdW-DF2's also tested for a magnet, and the other methods have spin only where it found one. Free molecules and solids were relaxed in rev-vdW-DF2 too, in cells and meshes of their own, and each method has one cutoff for them and the slab. Atoms count as bonded within 1.22 times the sum of their covalent radii plus 0.1 Å, and hollows of different stacking aren't told apart. Wavenumbers are with the slab held still, so by the reduced mass the stretch of a bond to one of its atoms is too low, by up to about half where that atom is much the lighter.", "search": "The learned potential PET-MAD relaxed 112 starts, which were made by bringing the free molecule down onto the face, so a form that lies behind a barrier isn't among them. It then tried 96 changes to the lowest. Another learned potential relaxed 144 more starts. DFT relaxed 4 of the proposed structures.", "known_errors": ["Against 9 binding energies of H, O and small molecules on Ru, Rh and Ir, derived from measurements, the mean absolute error was 0.33 eV (29% of the mean size) in rev-vdW-DF2, 0.49 (43%) in r²SCAN+rVV10, 0.33 (29%) in optB88-vdW and 0.29 (25%) in RPBE. In rev-vdW-DF2, all of them were too strong. RPBE's error is mostly that of NH₃ and two alkanes, which it binds too weakly or not at all. In rev-vdW-DF2, 7 differences between them of over 0.2 eV (0.61 on average) were 25% off, and 100% had the right sign. So rev-vdW-DF2 missed our pass mark (0.2 eV and 25%, with differences under 50% off and 85% right in sign). Trends between faces are barely tested. No measured case had a halogen, a precursor or a large ligand, or was on Mo or a compound.", "In all 26 whole reactions that were checked against tabulated enthalpies (of metal halides, carbonyls and RuO₄), all four methods put the way from the gaseous precursor to the film too far uphill, by a mean 1.6 to 1.9 eV a molecule (47% to 57% of the mean size). Their spread doesn't show this error, and how it's shared among the steps is unknown.", "A random 75 early fragments were searched again, about three times as hard and from another seed. In rev-vdW-DF2 that found a state over 0.1 eV lower (3% of a mean formation energy) in 6 of them, by at most 0.8 eV. The larger ones among them had had about 50 to 65 starts on PET-MAD, where later ones have 112."], "first_starts_that_became_something_else_on_PET-MAD": {"Cu(P(CH3)3)* + (Cp)*": 2}, "adsorption_energy_eV": {"reaction": "Cu(P(CH3)3)Cp(g) → Cu(P(CH3)3)(Cp)*", "rev-vdW-DF2": -1.92, "r²SCAN+rVV10": -2.04, "optB88-vdW": -2.07, "RPBE": -0.37, "range": "1.70 eV, 106% of their mean size (0.15 eV without RPBE)", "signs": "agree"}, "formation_energy_eV": {"reaction": "Cu(solid) + 8 CH4(g) + PH3(g) → Cu(P(CH3)3)(Cp)* + 10.5 H2(g)", "rev-vdW-DF2": 5.79, "r²SCAN+rVV10": 6.54, "optB88-vdW": 5.63, "RPBE": 8.22, "range": "2.59 eV, 40% of their mean size (0.91 eV without RPBE)", "signs": "agree"}, "desorption": {"about": "Whole, by detailed balance with an ideal gas, assuming that every collision sticks with no barrier, on 15 sites a nm². It may react sooner. The adsorbate's atoms vibrate harmonically on a rigid slab, with imaginary modes and those under 50 cm⁻¹ raised to that, which understates the entropy of what is loosely bound.", "°C": [200, 300, 400], "rev-vdW-DF2_zero_point_change_on_adsorbing_eV": 0.0, "free_energy_of_adsorption_at_10_Pa_eV": {"rev-vdW-DF2": [-0.49, -0.21, 0.08], "r²SCAN+rVV10": [-0.61, -0.33, -0.04], "optB88-vdW": [-0.64, -0.36, -0.07]}, "log10_rate_constant_per_s": {"rev-vdW-DF2": [-1.5, 1.9, 4.2], "r²SCAN+rVV10": [-2.8, 0.8, 3.4], "optB88-vdW": [-3.1, 0.6, 3.1], "range": [1.6, 1.3, 1.1]}, "unbound_at_this_structure_or_too_weakly_bound_for_a_rate_in": ["RPBE"]}, "in_rev-vdW-DF2": {"bonded": "Cu to 3 Al and 2 Cu; C to 1 Al", "bonds_to_the_slab_Å": {"Cu1–Al(s)": [2.46, 2.72, 2.75], "Cu1–Cu(s)": [2.61, 2.61], "C21–Al(s)": [2.21]}, "own_bonds_Å": {"Cu1–P6": 2.32, "C2–P6": 1.83, "P6–C7": 1.84, "P6–C11": 1.84, "C15–C17": 1.41, "Cu1–C19": 2.27, "C17–C19": 1.42, "C19–C21": 1.46, "C15–C23": 1.4, "C21–C23": 1.43}, "bader_charge_e": -0.71, "bader_charges_e": {"Cu1": -0.22, "C2": -0.55, "P6": 1.49, "C7": -0.51, "C11": -0.53, "C15": -0.05, "C17": -0.06, "C19": -0.16, "C21": -0.41, "C23": -0.08}, "work_function_eV": {"clean": 4.1, "with_it": 3.4}, "d_band_centre_of_the_bonded_atoms_when_clean_eV": -3.58, "largest_move_of_a_slab_atom_Å": 0.32, "wavenumbers_cm-1": "43 49 55 73 80 92 105 108 131 134 144 162 179 189 201 213 246 258 261 269 324 579 588 641 687 699 707 729 742 779 790 819 821 824 836 873 929 931 939 980 991 1050 1063 1107 1232 1255 1268 1287 1317 1348 1389 1403 1406 1408 1412 1416 1429 1440 2914 2931 2948 2996 3003 3007 3020 3038 3055 3063 3088 3098 3120 3143", "poses_and_their_eV_above_it_on_the_structures_mesh": [["Cu to 3 Al and 2 Cu; C to 1 Al", 0.0], ["Cu to 2 Al and 2 Cu; C to 1 Al", 0.07], ["Cu to 2 Al and 1 Cu; C to 1 Al (×3); C to 1 Al and 1 Cu", 0.09]], "structure_Å": "Cu1 0.00 0.00 1.47; C2 -0.23 -3.47 2.73; H3 -0.09 -4.05 3.66; H4 -1.28 -3.55 2.41; H5 0.42 -3.88 1.95; P6 0.18 -1.71 3.03; C7 -0.88 -1.41 4.50; H8 -0.68 -0.42 4.95; H9 -1.93 -1.45 4.19; H10 -0.70 -2.19 5.26; C11 1.87 -1.87 3.74; H12 2.52 -2.33 2.98; H13 1.86 -2.51 4.64; H14 2.29 -0.89 3.99; C15 1.11 2.93 3.49; H16 2.08 3.25 3.87; C17 0.56 1.64 3.65; H18 1.01 0.84 4.23; C19 -0.68 1.58 2.96; H20 -1.50 0.90 3.15; C21 -0.88 2.89 2.34; H22 -1.86 3.27 2.07; C23 0.23 3.70 2.74; H24 0.36 4.75 2.47; Cu(s) -0.16 0.29 -1.12; Al(s) -2.32 -0.48 0.08; Cu(s) 1.95 0.99 0.03; Al(s) 1.32 -1.43 -0.04; Al(s) -0.15 2.44 0.30"}, "run_times": ["a search for a fragment's poses with the learned potential PET-MAD (162 atoms): 1,763 s on 16 vCPUs (Intel Xeon).", "relaxations with a learned potential, and not DFT (162 atoms): 28 s on one shared H100.", "rev-vdW-DF2 relaxation of a slab, 5 runs (138 to 162 atoms): 83 to 1,866 s each on 16 vCPUs (AMD EPYC, Intel Xeon).", "rev-vdW-DF2 single point on a slab, with a search for lower electronic states, 4 runs (138 to 162 atoms): 58 to 1,570 s each on 16 vCPUs (AMD EPYC, Intel Xeon).", "r²SCAN+rVV10 single point on a slab, with a search for lower electronic states, 2 runs (138 to 162 atoms): 311 to 1,056 s each on 16 vCPUs (AMD EPYC, Intel Xeon).", "optB88-vdW single point on a slab, with a search for lower electronic states, 2 runs (138 to 162 atoms): 103 to 238 s each on 16 vCPUs (AMD EPYC, Intel Xeon).", "RPBE single point on a slab, with a search for lower electronic states, 2 runs (138 to 162 atoms): 110 to 166 s each on 16 vCPUs (AMD EPYC, Intel Xeon).", "rev-vdW-DF2 force constants of an adsorbate by finite differences in the DFT code, 4 runs (162 atoms): 1,213 to 3,829 s each on 16 vCPUs (AMD EPYC, Intel Xeon)."]}